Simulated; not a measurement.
{"formula": "Sr2Rh4PtSn3", "space_group": "P-4m2", "property": "Bader charges", "method": {"name": "r²SCAN, with Bader's analysis of the density", "program": "our DFT code", "known_error": "In our tests on over 100 crystals, our DFT code's and VASP's mean charges of an element differed by 0.01 e in the median, and by about 0.3 e at most, in perchlorates, where our DFT code's match a calculation with all the electrons."}, "notes": ["Sites are numbered by element in the order of the structure's list, and are given only where an element's atoms differ by 0.05 e or more.", "A Bader charge is not an oxidation state: in a salt it's usually smaller, and in an alloy it also counts how the atoms share the space.", "Our own script averages the atoms' charges, and gives any maximum of the density on a bond between two like atoms of a non-metal or metalloid to those atoms.", "Electrons between the atoms, as in an electride, count as an atom's unless the density has a maximum there.", "The values leave out spin–orbit coupling."], "values": {"mean_charges_e": {"Sr": 1.43, "Rh": -0.77, "Pt": -0.73, "Sn": 0.32}, "charges_of_unlike_sites_e": {"Sn1": 0.49, "Sn2": 0.23}, "mean_basin_volumes_Å3": {"Sr": 18.4, "Rh": 22.4, "Pt": 23.6, "Sn": 21.5}}, "structure": {"cell": {"a": 4.454, "c": 10.811}, "sites": [["Sr", "2g", 0, 0.5, 0.2526], ["Rh", "1a", 0, 0, 0], ["Rh", "1b", 0.5, 0.5, 0], ["Rh", "2g", 0, 0.5, 0.6297], ["Pt", "1c", 0.5, 0.5, 0.5], ["Sn", "1d", 0, 0, 0.5], ["Sn", "2g", 0, 0.5, 0.8726]], "relaxed_in": "r²SCAN", "starting_structure": "a calculated one from the Alexandria database"}, "ground_state": {"method": "r²SCAN", "program": "our DFT code", "energy_above_hull_meV_per_atom": 66, "magnetic_order": "none"}, "run_times": {"this_property": ["Our DFT code, r²SCAN single point with Bader charges (10 atoms, 384 k-points): 57 s on 4 vCPUs (AMD EPYC)."]}}